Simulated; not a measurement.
{"subject": "Diffusion of one P adatom on bare cubic TaN(100), distorted", "series": ["Adatoms on bare cubic TaN(100), distorted, in which the adatom changes", "P adatoms on bare faces of compounds and semiconductors, in which the substrate changes"], "substrate": "The cell has Ta₄₈N₄₈ and one adatom, in 12.41 × 12.41 Å at 90°, and is 20.4 Å high. The slab was cut from the bulk crystal, with 3 atomic layers. The lowest is held at the bulk's places. The best arrangements from annealing with the learned potential PET-MAD-S were at most 0.01 eV lower in DFT. Its lattice constants are r²SCAN+rVV10's. Real cubic TaN has vacancies. This perfect, thin slab distorts, which in r²SCAN+rVV10 lifts one top N in four and lowers the energy by about 0.17 eV for each top Ta. That pattern is this cell's, not a measured one, and another functional or an adsorbate can change it. The clean slab was relaxed in each semilocal method, also from one random shake, which found nothing lower by over 0.02 eV.", "method": {"rev-vdW-DF2": "Plane-wave PAW in the DFT code, with a cutoff of 510 eV (the middle of a smooth one), 3 × 3 k-points centred on Γ, Gaussian smearing of 0.15 eV extrapolated to zero, and a dipole correction. Sites and saddles were run without spin, unless a test of each found a lower magnetic state. Each site and saddle is converged to 0.03 eV/Å on DFT's own forces, and each saddle's DFT curvature along its path is negative or nearly zero, unless a doubt says otherwise. Forces had an SCF tolerance of 1e-6 eV an atom, which is looser than the default. Each energy had the default, and the program's search for lower electronic states. In a magnetic slab that search keeps the order of the slab's moments.", "r²SCAN+rVV10": "Converged in the same way in the same cell, with a cutoff of 510 eV. rev-vdW-DF2's points didn't give its barriers, so it had a search of its own, from those paths.", "RPBE": "Converged in the same way in the same cell, with a cutoff of 510 eV. rev-vdW-DF2's points didn't give its barriers, so it had a search of its own, from those paths.", "search": "The learned potential PET-MAD-S v1.6.0, corrected to this case's 360 rev-vdW-DF2 points, proposed the structures. From 21 unlike places it found 26 sites and traced 52 paths between sites. Exchange with the surface's atoms isn't covered. Every energy here is DFT's, but which sites a saddle joins, and the stability of each point in other directions, rest on that corrected potential.", "left_out": "The energies have no zero-point or thermal part, and no spin–orbit coupling. The cell is neutral, and the surface has no defects but those named."}, "known_errors": ["Against 87 measured barriers on flat faces, mostly of metals, r²SCAN+rVV10's median error is 26% (0.08 eV), more often too high than too low, which misses our mark of 20%. Between cases that share an adatom or a substrate and differ by over 0.1 eV, it has the right order in 169 of 186 pairs, with a mean error of 47% of the mean difference. The measurements have errors too, and those of different laboratories sometimes differ severalfold. Only 9 of them aren't on metals (Ge(001), Si(001), TiO2(110), graphene), and there the median error is 31% (0.09 eV), or 26% in PBEsol.", "Against 26 measured adsorption energies of metal atoms, nearly all on metals, r²SCAN+rVV10's median error is 26% (0.53 eV; always guessing the measured median gives 15%), and it binds too strongly in 21. That misses our mark of 10%.", "A harder search from other starts, begun on another potential, was made for 19 random cases of this sort (4 slower ones, on the less symmetric faces above all, had not ended, and may do worse). It changed 1 of 18 barriers by over 0.03 eV (+0.12 eV), and 3 more had a value in only one of the searches. Rearranged structures are only met by chance, and it met one over 0.1 eV below the usual search's lowest in 4 of those cases. In one its lowest site was 0.1 eV (3%) lower.", "Thicker or wider slabs of this sort weren't tried with an adatom."], "meanings": "An adsorption energy is from the clean slab and the free atom, and is negative where the atom binds. A barrier for hopping is the highest saddle on the lowest route that was found from the adatom's lowest site to a copy of it, less that site's energy. A structure counts as rearranged, and not as a site, if an atom of the slab has left its place, or if the adatom lies over 2 Å below where it would touch the slab from above (by covalent radii).", "doubts": ["Some of these results are doubtful; see the notes after them."], "energies_eV": {"adsorption energy": {"rev-vdW-DF2": -3.923}, "adsorption energy in the rearranged structure": {"rev-vdW-DF2": -4.294}}, "not_found": ["r²SCAN+rVV10 has no barrier for hopping in the easiest direction, as its search ended with no route whose site and highest saddle it had both matched to converged ones.", "RPBE has no barrier for hopping in the easiest direction, as its search ended with no route whose site and highest saddle it had both matched to converged ones.", "The adsorption energy isn't given in r²SCAN+rVV10 and RPBE, as atoms of this thin slab's middle layer have come off the held one."], "rates_per_second": {"about": "At 25, 100, 250 and 400 °C, for crossing one copy of that saddle from the site that its barrier counts from, by transition-state theory with no tunnelling or recrossing. The prefactors haven't been checked against measurements, and an error of 0.1 eV in a barrier changes a rate 49-fold at 25 °C and 5.6-fold at 400 °C.", "hopping, in the easiest direction": {"prefactor": "6.2e12, 7.8e12, 1.1e13, 1.4e13 (assumed to be kT/h, so these rates may be tenfold off or more)", "rev-vdW-DF2": "3.4e2, 4.9e4, 1.5e7, 4.0e8"}}, "routes_in_rev-vdW-DF2": {"barrier for hopping, in the easiest direction": "Routes of this height span the whole plane. On the corrected potential one of them has 18 moves, of 0.4, 0.9, 1.2, 0.4, 1.4, 1.5, 0.4, 1.2, 0.3, 0.2, 1.2, 0.4, 1.5, 1.4, 0.4, 1.2, 0.9 and 0.4 Å, and advances by (0.0, 6.2) Å. A move of under 0.3 Å is the surface's own rearrangement, such as a dimer's flip. At its highest saddle it is mostly the surface's atoms that move."}, "sites_and_saddles_in_rev-vdW-DF2": {"lowest site": {"nearest_neighbours_A": "1 N at 1.82, 2 Ta at 2.61", "height_over_the_clean_slab's_outermost_atom_A": 1.27, "most_displaced_atom_of_the_slab": "N, by 0.49 Å", "adatom's_Bader_charge_e": -0.14, "adatom's_Hirshfeld_moment_muB": 0.0, "change_in_the_work_function_eV": 0.17, "atoms_around_the_adatom_A": "P 0.00 0.00 0.00; N 0.45 0.00 -1.77; Ta -1.35 -1.49 -1.67; Ta -1.35 1.49 -1.67; Ta 2.02 -1.69 -1.73; Ta 2.02 1.69 -1.73; N -2.93 0.00 -1.39; N 0.33 -3.11 -1.62; N 0.33 3.11 -1.62; N 3.43 0.00 -1.49; Ta 0.17 0.00 -3.93"}, "saddle of the hop": {"nearest_neighbours_A": "1 Ta at 2.22", "height_over_the_clean_slab's_outermost_atom_A": 2.38, "most_displaced_atom_of_the_slab": "Ta, by 0.66 Å", "adatom's_Bader_charge_e": -0.69, "adatom's_Hirshfeld_moment_muB": 0.0, "change_in_the_work_function_eV": 0.68, "adatom's_rough_share_of_the_motion_along_the_path": 0.01, "atoms_around_the_adatom_A": "P 0.00 0.00 0.00; Ta 0.01 -0.15 -2.21; N -1.55 1.36 -2.79; N 1.57 1.36 -2.79; N -1.53 -1.73 -2.71; N 1.54 -1.73 -2.71; Ta 0.01 2.92 -2.89"}, "rearranged structure": {"energy_over_the_lowest_site_eV": -0.37, "nearest_neighbours_A": "1 N at 1.74, 2 Ta at 2.50, 1 N at 2.99, 2 Ta at 3.00", "height_over_the_clean_slab's_outermost_atom_A": 1.24, "most_displaced_atom_of_the_slab": "N, by 1.65 Å, with its neighbours 1 P at 1.74, 2 Ta at 2.04 Å", "adatom's_Bader_charge_e": 0.01, "adatom's_Hirshfeld_moment_muB": 0.0, "change_in_the_work_function_eV": 0.29, "atoms_around_the_adatom_A": "P 0.00 0.00 0.00; N -1.73 0.00 -0.18; Ta 0.95 1.57 -1.69; Ta 0.95 -1.57 -1.69; N 2.56 0.00 -1.54; Ta -2.10 -1.47 -1.56; Ta -2.10 1.47 -1.56; N -0.65 -3.09 -1.39; N -0.65 3.09 -1.39; Ta -0.70 0.00 -3.64; N -3.83 0.00 -1.69"}}, "in_the_other_searches": {"r²SCAN+rVV10": {"lowest site": {"nearest_neighbours_A": "1 Ta at 2.41, 1 Ta at 2.47", "size_of_the_adatom's_moment_muB": 0.01}}, "RPBE": {"lowest site": {"nearest_neighbours_A": "1 N at 1.83, 2 Ta at 2.64, 2 Ta at 3.08", "size_of_the_adatom's_moment_muB": 0.0}}}, "clean_surface": {"work_function_eV": {"rev-vdW-DF2": 3.69, "r²SCAN+rVV10": 3.33, "RPBE": 3.24}, "top_layer's_d_band_centre_from_the_Fermi_level_eV": {"rev-vdW-DF2": {"Ta": 0.46}}, "largest_Hirshfeld_moment_of_an_atom_muB": {"rev-vdW-DF2": 0.0, "r²SCAN+rVV10": 0.34, "RPBE": 0.0}}, "free_atom": {"moment_muB": {"rev-vdW-DF2": 3.0, "r²SCAN+rVV10": 3.0, "RPBE": 3.0}}, "notes_on_the_results": {"doubts": ["The search in rev-vdW-DF2 ended with a site or path that DFT hadn't converged and that might change a barrier.", "The search in r²SCAN+rVV10 and RPBE stopped at its limit of paths or time, with rival routes untraced, so a barrier may be too high, and the direction that is called the easiest is only the easiest that was found.", "rev-vdW-DF2 converged on a lower minimum than the one given, which the search's last paths don't include, so it may have missed a lower site.", "The search met a structure in which the atom has gone beneath the surface, or displaced or reacted with its atoms, and which is 0.37 eV lower in rev-vdW-DF2, 0.41 eV lower in r²SCAN+rVV10 and 0.70 eV lower in RPBE. So any barriers are those of a metastable adatom, and the barrier to that structure, which wasn't calculated, may be lower.", "At the lowest site an atom far from the adatom has moved by 0.4 Å, so its energy probably depends on the cell's size.", "For the lowest site, the program warned in r²SCAN+rVV10 that it couldn't confirm the electronic state as the lowest.", "The clean slab is magnetic in r²SCAN+rVV10 (up to 0.34 μB on an atom), but not in rev-vdW-DF2 and RPBE. That magnetism may be an error of the functional, which its values then carry."]}, "run_times": ["r²SCAN+rVV10 relaxation of a clean slab (96 atoms): 7,028 s on 16 vCPUs (AMD EPYC).", "rev-vdW-DF2 relaxation of a clean slab, 2 runs (96 atoms): 578 to 790 s each on 16 vCPUs (AMD EPYC).", "search for sites and paths on the learned potential PET-MAD-S v1.6.0 (97 atoms): 1,205 s on 8 vCPUs (AMD EPYC).", "rev-vdW-DF2 single points that steer the search in the DFT code, 14 runs (97 atoms): 189 to 1,245 s each on 16 vCPUs (AMD EPYC, AMD EPYC 9755, Intel Xeon, Intel Xeon 6975P-C, Intel Xeon Platinum 8124M).", "search for sites and paths on the learned potential PET-MAD-S v1.6.0, corrected to the DFT points so far, 31 runs (97 atoms): 1,197 to 12,410 s each on 16 vCPUs (AMD EPYC, Intel Xeon).", "rev-vdW-DF2 points that settle a minimum, and its search for lower states, in the DFT code, 9 runs (97 atoms): 851 to 3,103 s each on 16 vCPUs (AMD EPYC, Intel Xeon).", "rev-vdW-DF2 points that settle a saddle, and its search for lower states, in the DFT code, 15 runs (97 atoms): 324 to 4,552 s each on 16 vCPUs (AMD EPYC, Intel Xeon).", "rev-vdW-DF2 single points that steer the search in the DFT code, 7 runs (97 atoms): 11 to 24 s each on one H100.", "rev-vdW-DF2 points that settle a saddle, and its search for lower states, in the DFT code, 15 runs (97 atoms): 66 to 153 s each on one H100.", "rev-vdW-DF2 points that settle a minimum, and its search for lower states, in the DFT code, 4 runs (97 atoms): 63 to 91 s each on one H100.", "rev-vdW-DF2 single point of a clean slab, with the search for lower states, in the DFT code (96 atoms): 542 s on 16 vCPUs (AMD EPYC).", "rev-vdW-DF2 states of a free atom in the DFT code (1 atoms): 55 s on 8 vCPUs (AMD EPYC 9755).", "r²SCAN+rVV10 single point of a clean slab, with the search for lower states, in the DFT code (96 atoms): 89 s on one H100.", "r²SCAN+rVV10 states of a free atom in the DFT code (1 atoms): 63 s on 8 vCPUs (AMD EPYC).", "r²SCAN+rVV10 points that settle a saddle, and its search for lower states, in the DFT code, 14 runs (97 atoms): 81 to 681 s each on one H100.", "r²SCAN+rVV10 points that settle a minimum, and its search for lower states, in the DFT code, 15 runs (97 atoms): 187 to 440 s each on one H100.", "r²SCAN+rVV10 single points that steer the search in the DFT code, 34 runs (97 atoms): 22 to 89 s each on one H100.", "RPBE relaxation of a clean slab, 2 runs (96 atoms): 728 to 980 s each on 16 vCPUs (AMD EPYC).", "RPBE single point of a clean slab, with the search for lower states, in the DFT code (96 atoms): 894 s on 16 vCPUs (AMD EPYC).", "RPBE states of a free atom in the DFT code (1 atoms): 16 s on 8 vCPUs (AMD EPYC 9755).", "RPBE points that settle a saddle, and its search for lower states, in the DFT code, 15 runs (97 atoms): 45 to 588 s each on one H100.", "RPBE points that settle a minimum, and its search for lower states, in the DFT code, 14 runs (97 atoms): 109 to 266 s each on one H100.", "RPBE single points that steer the search in the DFT code, 35 runs (97 atoms): 11 to 47 s each on one H100."]}